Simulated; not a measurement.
{"property": "core-level binding energies and their shifts (XPS)", "surface": "hydroxylated wurtzite ZnO(0001), with 5.6 bridging OH per nm²", "species": "Hf(NMe2)4 (tetrakis(dimethylamido)hafnium), adsorbed whole. Its Hf is bonded to 2 O of the surface; 2 of its N are each bonded to 1 Zn of the surface. Within the slab 6 Zn–O bonds opened.", "structure_from": "r²SCAN+rVV10 in our DFT code relaxed it, after a search with a learned potential. It's the lowest structure found in which the adsorbate stays whole, and its reactions, which may lead lower, weren't searched for. In that functional it lies at -3.36 eV from the clean slab and the free adsorbate.", "series": ["Core levels after adsorption of compounds of Hf on hydroxylated wurtzite ZnO(0001), with 5.6 bridging OH per nm², changing the ligands", "Core levels after adsorption of the compounds M(NMe2)4 on hydroxylated wurtzite ZnO(0001), with 5.6 bridging OH per nm², changing the central atom M", "Core levels after adsorption of Hf(NMe2)4 on hydroxylated (0001) faces of semiconductors, changing the compound", "Core levels after adsorption of Hf(NMe2)4 on hydroxylated crystalline oxides, changing the oxide"], "slab": "The slab was cut from the bulk crystal, with 4 bilayers, of which the lowest 2 are held. It has one OH for every two top Zn, at places that were sought with the learned potential PET-MAD and ranked in r²SCAN+rVV10. Its back has H on half of the O, which fills its bands. Here its cell has 36 H, 54 O, 48 Zn, Hf, 8 C and 4 N in all, on 1.08 nm², which makes 0.92 of the added species per nm². The slab is undoped, so the field of the crystal's spontaneous polarisation isn't screened by carriers.", "definition": "A binding energy is the energy that takes one electron out of that atom's core shell, with the other electrons relaxed and the nuclei held, as in the main line of an X-ray photoelectron spectrum (XPS). It counts from the clean face's vacuum level, with the substrate's own lines held where they are on the clean face, as spectra are aligned in practice. A measured spectrum counts from the sample's Fermi level, and so lies several eV lower, so it's the distances between the lines here, the substrate's included, that compare with one. A shift is this line less the other, so that a positive one is a higher binding energy. Its initial-state part is the change in the depth of the shell's Kohn–Sham level without a hole, and its final-state part is the rest, which is negative where the hole is better screened. Satellites, multiplets and vibrations are left out.", "method": "Plane-wave PAW DFT in VASP 6.6.1, in r²SCAN, HSE06 and PBEsol, all on that one structure, with a cutoff of 450 eV, real-space projectors, Gaussian smearing of 0.05 eV, the Γ point, and the Coulomb kernel cut off across the vacuum. The PAW files are H, O, Zn, Hf_sv_GW, C and N_GW. Each energy is the difference of two self-consistent total energies, with and without the hole (ΔSCF). The hole is spherical and has no spin, and the rest of the core is frozen. The runs have no spin. The electron leaves the slab. Our own classical correction turns the thin slab, with a hole in every cell, into a thick solid with one hole. It treats the hole as a charge in a layered dielectric (after Komsa and Pasquarello, Phys. Rev. Lett. 110, 095505, 2013), whose permittivity is the slab's own answer to a field in r²SCAN. With a hole the bands' fillings are held, with few or no empty bands, so VASP's warnings of too few bands and of their order are expected. The energy is minimised until a step gains under 3 meV, or for at most 16 steps (twice, if those still gain over 30), in PBEsol from the ground state's orbitals, and then in each other functional from the last one's. That aims at the state which grows out of the ground state, though where the hole pulls an empty level down, electrons can drift into it. Charges are Bader's, from critic2, and count the hole's own. They're only a rough guide to a shift, since a hole makes its atom's basin swell, and the border between two atoms of one element moves easily. So a species' gain of Bader electrons overstates what the hole draws from the slab, most of all where its atom is bonded to the surface. A bond here is a distance within about 0.4 Å of the sum of two covalent radii.", "scale": "The calculation gives only differences, so each functional is made to match one measured line of each element, which no shift depends on: Hf 4f7/2 at 14.2 eV from the Fermi level in hafnium (as given by the X-Ray Data Booklet), with HSE06 made to match r²SCAN on HfCl4 gas instead; N 1s at 405.52 eV in NH3 gas (as given by Jana and Herbert, 2023); C 1s at 290.84 eV in CH4 gas (as given by Wang and Chong, 2025); Zn 2p3/2 at 1021.8 eV from the Fermi level in zinc (as given by the X-Ray Data Booklet), with HSE06 made to match r²SCAN on ZnMe2 gas instead; O 1s at 539.9 eV in H2O gas (as given by Ozaki et al., 2016). ", "known_errors": "Our lab check was on OH, water and small molecules on oxides, half of them on TiO₂. r²SCAN missed 14 measured shifts between two lines of one element in one sample by 0.30 eV on average, or 11% of their mean size (HSE06 by 0.31 eV and PBEsol by 0.29 eV), and by 1.1 at most, and had the right sign in 14 of the 14 of 0.2 eV or more. It missed 4 distances between lines of unlike elements by 0.34 eV on average, or 0.16% (HSE06 by 0.26 eV and PBEsol by 0.53 eV), and by 0.5 at most. That met our own marks. It had no case like this one, with such a species on this sort of substrate, so these values' errors may be larger. A transition metal's own line in a compound is less sure: r²SCAN missed 6 measured shifts of Ti, Cr, Fe and Co between gases by 0.45 eV on average, or 18% (HSE06 by 0.30 eV). The scale of Hf and Zn is set in a metallic crystal, and carries over to other materials less well. On such scales r²SCAN's binding energies of gases were off from measurements by -0.1 to +0.1 eV for Sn, -1.2 to -0.3 eV for Ti, -1.1 to -0.3 eV for Cr, +0.3 to +0.4 eV for Fe and +0.2 to +0.9 eV for Co (at most 0.3%), and no other element was tested. A distance between such a line and another element's has that error too, and shifts between like compounds should be surer. On the molecules by which we chose the PAW files, r²SCAN's shifts differed on average from those of all-electron PySCF, whose whole core relaxes, by 0.04 eV for Hf (2%; 3 molecules; 0.25 eV in the final-state part alone), 0.04 eV for N (1%; 8 molecules; 0.02 eV in the final-state part alone), 0.05 eV for C (1%; 10 molecules; 0.03 eV in the final-state part alone), 0.14 eV for Zn (6%; 3 molecules; 0.29 eV in the final-state part alone) and 0.03 eV for O (2%; 8 molecules; 0.05 eV in the final-state part alone). In tests on a few insulators and semiconductors, a line moved by 0.03 eV on average and 0.16 at most with the holes twice as far apart, at the same coverage (21 holes, in PBEsol); by 0.03 eV on average and 0.10 at most with a thicker slab (9 holes, in PBEsol); by 0.01 eV on average and 0.08 at most with a finer k-mesh (15 holes, in PBEsol); by 0.03 eV on average and 0.13 at most with a cutoff of 600 eV and exact projectors (9 holes, in r²SCAN). Between our thin slabs of one compound, the distance of the substrate's own lines from each other varies by up to about 0.4 eV (0.7 in SrTiO₃). No shift of a surface species from a free molecule was checked against measurements, and such a one also has the error of the face's vacuum level. The lines are for this coverage, and include the field of the species in the other cells. In three PBEsol tests outside metals, a quarter of the coverage moved a line by 0.14 to 0.37 eV, or 14 to 27% of the species' change to the vacuum level. A line also depends on its structure: bonds 0.02 Å shorter moved one molecule's Hf 4f by 0.22 eV.", "substrate": {"about": "Its own lines are of a hole on one atom near the clean slab's middle, which is only 5 Å under its outermost atoms, moved by their initial-state shifts to the mean of that element's atoms there.", "doubt": "This polar slab has a field of its own, which tilted the inner levels by about 0.14 eV a bilayer in a PBEsol test of one ending. That lowers the top's lines against the substrate's own by roughly 0.2 eV, which isn't taken out, and can be most of a shift.", "binding_energy_eV": {"Zn 2p3/2": {"r²SCAN": 1024.07, "HSE06": 1024.06, "PBEsol": 1024.09}, "O 1s": {"r²SCAN": 533.28, "HSE06": 533.11, "PBEsol": 533.52}}, "standard_deviation_of_those_atoms'_levels_in_r²SCAN_eV": {"Zn": 0.13, "O": 0.07}, "electronic_permittivity_in_the_slab's_middle_in_r²SCAN": 4.6, "change_of_the_vacuum_level_from_the_clean_face's_in_r²SCAN_eV": 1.4}, "lines": [{"line": "Hf 4f7/2", "atom": "Hf1", "which_is": "Hf in Hf(NMe2)4, bonded to 4 N, and to 2 O of the surface", "atoms_like_it_with_itself": 1, "bond_lengths_ang": {"N": [2.09, 2.09, 2.23, 2.25], "surface O": [2.21, 2.22]}, "height_over_the_clean_face's_outermost_heavy_atom_ang": 1.7, "binding_energy_eV": {"r²SCAN": 18.55, "HSE06": 18.49, "PBEsol": 18.27}, "shifts": [{"from": "free Hf(NMe2)4's Hf bonded to 4 N", "eV": {"r²SCAN": -1.64, "HSE06": -1.69, "PBEsol": -1.65}, "initial-state_part_in_r²SCAN_eV": -0.66, "final-state_part_in_r²SCAN_eV": -0.98}], "in_r²SCAN": {"bader_charge_without_and_with_the_hole_e": [2.48, 2.5], "species'_gain_of_bader_electrons_with_the_hole": 0.29, "correction_for_the_hole's_images_already_included_eV": 3.49}}, {"line": "N 1s", "atom": "N2", "which_is": "N in Hf(NMe2)4, bonded to 2 C and Hf, and to Zn of the surface", "atoms_like_it_with_itself": 2, "bond_lengths_ang": {"C": [1.46, 1.46], "Hf": [2.23], "surface Zn": [2.07]}, "height_over_the_clean_face's_outermost_heavy_atom_ang": 0.9, "binding_energy_eV": {"r²SCAN": 401.26, "HSE06": 401.28, "PBEsol": 401.45}, "shifts": [{"from": "free Hf(NMe2)4's N bonded to 2 C and Hf", "eV": {"r²SCAN": -1.7, "HSE06": -1.72, "PBEsol": -1.68}, "initial-state_part_in_r²SCAN_eV": -0.51, "final-state_part_in_r²SCAN_eV": -1.19}], "in_r²SCAN": {"bader_charge_without_and_with_the_hole_e": [-1.26, -1.2], "species'_gain_of_bader_electrons_with_the_hole": 0.23, "correction_for_the_hole's_images_already_included_eV": 3.32}}, {"line": "C 1s", "atom": "C3", "which_is": "C in Hf(NMe2)4, bonded to 3 H and N", "atoms_like_it_with_itself": 4, "bond_lengths_ang": {"H": [1.09, 1.1, 1.1], "N": [1.45]}, "height_over_the_clean_face's_outermost_heavy_atom_ang": 4.4, "binding_energy_eV": {"r²SCAN": 288.28, "HSE06": 288.24, "PBEsol": 288.34}, "shifts": [{"from": "free Hf(NMe2)4's C bonded to 3 H and N (the mean of 8 such atoms, at 290.92 eV in r²SCAN, which lie from 290.85 to 290.98)", "eV": {"r²SCAN": -2.64, "HSE06": -2.7, "PBEsol": -2.55}, "initial-state_part_in_r²SCAN_eV": -1.69, "final-state_part_in_r²SCAN_eV": -0.95}], "in_r²SCAN": {"bader_charge_without_and_with_the_hole_e": [0.35, -0.75], "species'_gain_of_bader_electrons_with_the_hole": 0.17, "range_of_the_like_atoms'_initial-state_shifts_from_this_one_eV": [-0.01, 0.11], "correction_for_the_hole's_images_already_included_eV": 3.77}}, {"line": "C 1s", "atom": "C4", "which_is": "C in Hf(NMe2)4, bonded to 3 H and N", "atoms_like_it_with_itself": 4, "bond_lengths_ang": {"H": [1.09, 1.1, 1.11], "N": [1.46]}, "height_over_the_clean_face's_outermost_heavy_atom_ang": 1.3, "binding_energy_eV": {"r²SCAN": 288.53, "HSE06": 288.55, "PBEsol": 288.5}, "shifts": [{"from": "free Hf(NMe2)4's C bonded to 3 H and N (the mean of 8 such atoms, at 290.92 eV in r²SCAN, which lie from 290.85 to 290.98)", "eV": {"r²SCAN": -2.38, "HSE06": -2.39, "PBEsol": -2.39}, "initial-state_part_in_r²SCAN_eV": -0.99, "final-state_part_in_r²SCAN_eV": -1.39}], "in_r²SCAN": {"bader_charge_without_and_with_the_hole_e": [0.33, -0.78], "species'_gain_of_bader_electrons_with_the_hole": 0.15, "range_of_the_like_atoms'_initial-state_shifts_from_this_one_eV": [-0.06, 0.02], "correction_for_the_hole's_images_already_included_eV": 3.33}}, {"line": "N 1s", "atom": "N5", "which_is": "N in Hf(NMe2)4, bonded to 2 C and Hf", "atoms_like_it_with_itself": 2, "bond_lengths_ang": {"C": [1.45, 1.45], "Hf": [2.09]}, "height_over_the_clean_face's_outermost_heavy_atom_ang": 3.2, "binding_energy_eV": {"r²SCAN": 400.31, "HSE06": 400.27, "PBEsol": 400.57}, "shifts": [{"from": "free Hf(NMe2)4's N bonded to 2 C and Hf", "eV": {"r²SCAN": -2.65, "HSE06": -2.73, "PBEsol": -2.56}, "initial-state_part_in_r²SCAN_eV": -1.68, "final-state_part_in_r²SCAN_eV": -0.97}], "in_r²SCAN": {"bader_charge_without_and_with_the_hole_e": [-1.28, -1.2], "species'_gain_of_bader_electrons_with_the_hole": 0.18, "correction_for_the_hole's_images_already_included_eV": 3.62}}, {"line": "Zn 2p3/2", "atom": "Zn6", "which_is": "surface Zn bonded to 3 O, and to N of the species", "atoms_like_it_with_itself": 2, "bond_lengths_ang": {"O": [1.99, 1.99, 2.03], "species N": [2.07]}, "height_over_the_clean_face's_outermost_heavy_atom_ang": -1.1, "binding_energy_eV": {"r²SCAN": 1024.15, "HSE06": 1024.17, "PBEsol": 1024.1}, "shifts": [{"from": "the substrate's own line", "eV": {"r²SCAN": 0.08, "HSE06": 0.11, "PBEsol": 0.01}, "initial-state_part_in_r²SCAN_eV": 0.11, "final-state_part_in_r²SCAN_eV": -0.03}], "in_r²SCAN": {"bader_charge_without_and_with_the_hole_e": [1.25, 1.81], "range_of_the_like_atoms'_initial-state_shifts_from_this_one_eV": [0.0, 0.09], "correction_for_the_hole's_images_already_included_eV": 3.17}}, {"line": "O 1s", "atom": "O7", "which_is": "surface O bonded to H and Zn, and to Hf of the species", "atoms_like_it_with_itself": 2, "bond_lengths_ang": {"H": [0.97], "Zn": [2.01], "species Hf": [2.21]}, "hydrogen_bonds": ["donated to O, 2.16 Å from the H"], "height_over_the_clean_face's_outermost_heavy_atom_ang": 0.5, "binding_energy_eV": {"r²SCAN": 533.98, "HSE06": 533.88, "PBEsol": 534.06}, "shifts": [{"from": "the substrate's own line", "eV": {"r²SCAN": 0.71, "HSE06": 0.77, "PBEsol": 0.54}, "initial-state_part_in_r²SCAN_eV": -0.19, "final-state_part_in_r²SCAN_eV": 0.9}], "in_r²SCAN": {"bader_charge_without_and_with_the_hole_e": [-1.33, null], "range_of_the_like_atoms'_initial-state_shifts_from_this_one_eV": [0.0, 0.11], "correction_for_the_hole's_images_already_included_eV": 3.29}}, {"line": "Zn 2p3/2", "atom": "Zn8", "which_is": "surface Zn bonded to 4 O", "atoms_like_it_with_itself": 3, "bond_lengths_ang": {"O": [1.96, 1.99, 2.0, 2.06]}, "height_over_the_clean_face's_outermost_heavy_atom_ang": -1.3, "doubt": "Its energy was slow to settle, probably as electrons drifted into a level that the hole pulls down. So every functional's value may include some or all of that transfer, and a measured line may be split, or lie higher. ", "binding_energy_eV": {"r²SCAN": 1024.55, "HSE06": 1024.61, "PBEsol": 1024.49}, "shifts": [{"from": "the substrate's own line", "eV": {"r²SCAN": 0.48, "HSE06": 0.55, "PBEsol": 0.4}, "initial-state_part_in_r²SCAN_eV": 0.3, "final-state_part_in_r²SCAN_eV": 0.18}], "in_r²SCAN": {"bader_charge_without_and_with_the_hole_e": [1.29, 1.86], "range_of_the_like_atoms'_initial-state_shifts_from_this_one_eV": [-0.04, 0.05], "correction_for_the_hole's_images_already_included_eV": 3.13}}, {"line": "O 1s", "atom": "O9", "which_is": "surface O bonded to H and 2 Zn", "atoms_like_it_with_itself": 2, "bond_lengths_ang": {"H": [0.96], "Zn": [2.03, 2.06]}, "hydrogen_bonds": ["accepted from O, 2.28 Å from the H"], "height_over_the_clean_face's_outermost_heavy_atom_ang": 0.1, "binding_energy_eV": {"r²SCAN": 534.13, "HSE06": 534.04, "PBEsol": 534.24}, "shifts": [{"from": "the substrate's own line", "eV": {"r²SCAN": 0.86, "HSE06": 0.92, "PBEsol": 0.71}, "initial-state_part_in_r²SCAN_eV": -0.05, "final-state_part_in_r²SCAN_eV": 0.91}], "in_r²SCAN": {"bader_charge_without_and_with_the_hole_e": [-1.26, -0.83], "range_of_the_like_atoms'_initial-state_shifts_from_this_one_eV": [0.0, 0.09], "correction_for_the_hole's_images_already_included_eV": 3.2}}], "agreement_of_the_functionals": {"shifts_whose_sign_they_agree_on": 8, "shifts_whose_sign_they_disagree_on": 0, "other_shifts_within_0.1_eV_of_zero_in_one_or_more": 1, "their_mean_span": "0.13 eV, or 9% of the shifts' mean size"}, "clean_face's_top_atoms'_binding_energies_in_r²SCAN_eV": ["O bonded to H and 3 Zn, 0.0 Å deep: 534.63", "Zn bonded to 5 O, 1.1 Å deep: 1024.53", "Zn bonded to 4 O, 1.4 Å deep: 1024.38", "O bonded to 4 Zn, 1.7 Å deep: 533.29", "O bonded to 4 Zn, 2.1 Å deep: 533.06"], "structure": {"about": "In Å, with z along the outward normal. The atoms with lines are numbered, and the rest of the species and the slab's nearest atoms follow.", "cell_ang": [[11.174, 0.0, 0.0], [-5.587, 9.677, 0.0], [0.0, 0.0, 27.0]], "atoms": ["Hf1 0.00 0.00 0.00", "N2 1.94 -0.76 -0.81", "C3 0.64 -1.44 2.70", "C4 2.25 -2.13 -0.40", "N5 -0.23 -1.41 1.53", "Zn6 -1.47 1.03 -2.82", "O7 0.74 1.69 -1.22", "Zn8 1.21 -3.92 -2.98", "O9 -0.06 -4.69 -1.55", "C -0.57 1.43 2.72", "N 0.24 1.41 1.53", "C 1.13 2.55 1.57", "H 0.04 1.37 3.64", "H -1.15 2.36 2.80", "H -1.27 0.59 2.73", "H 0.58 3.51 1.53", "H 1.85 2.55 0.74", "H 1.71 2.57 2.51", "C -1.13 -2.54 1.60", "H -1.64 -2.58 2.58", "H -1.90 -2.50 0.83", "H -0.59 -3.50 1.49", "H 1.35 -0.61 2.68", "H 1.21 -2.38 2.74", "H 0.07 -1.38 3.64", "C -2.28 2.16 -0.31", "N -1.93 0.83 -0.81", "C -3.06 -0.05 -0.50", "H -2.47 2.15 0.77", "H -3.20 2.54 -0.79", "H -1.48 2.88 -0.51", "H -3.26 -0.08 0.58", "H -3.98 0.31 -0.98", "H -2.86 -1.07 -0.83", "C 3.09 0.07 -0.45", "H 2.94 1.10 -0.74", "H 3.27 0.04 0.64", "H 4.01 -0.31 -0.92", "H 1.43 -2.81 -0.64", "H 3.16 -2.50 -0.90", "H 2.42 -2.19 0.68", "H 0.17 -5.45 -0.99", "H 0.39 2.51 -0.84", "H -5.49 1.39 -0.78", "O -0.54 -3.61 -3.82", "O 2.31 -5.51 -3.43", "O -0.37 -0.42 -3.60", "O -0.58 2.61 -3.63", "O 2.29 -2.31 -3.47", "Zn 1.30 2.58 -2.94", "O -3.37 0.93 -3.53", "Zn -1.37 -5.22 -3.02", "H -0.58 -2.59 -0.81", "Zn 1.46 -0.59 -2.82", "O -0.75 -1.72 -1.19", "Zn -4.36 -0.72 -3.06", "O -5.67 1.89 -1.58", "H 5.77 -2.00 -0.80", "Zn 4.22 -2.15 -3.10", "O 0.03 4.53 -1.54", "H -0.22 5.01 -0.75", "Zn -4.37 2.56 -3.00", "Zn -6.91 1.24 -3.05", "O 5.83 -2.11 -1.76", "Zn -1.37 -2.04 -3.04"]}, "run_times": ["the ground state of a slab in VASP, in PBEsol and then r²SCAN and then HSE06, with its answer to a field (151 atoms): 3,703 s on 16 vCPUs (AMD EPYC).", "a core hole of a slab in VASP, in PBEsol and then r²SCAN and then HSE06, 9 runs (151 atoms): 1,580 to 2,976 s each on 16 vCPUs (AMD EPYC, Intel Xeon)."]}